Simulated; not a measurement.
{"formula": "La7Ir3", "space_group": "P6_3mc", "property": "orbital make-up of the electronic states", "method": {"name": "r²SCAN, with Löwdin's projections of the states", "program": "our DFT code", "known_error": "In our tests on 61 crystals, our DFT code and VASP agreed within 0.05 eV on a centre and 1 point on a share nine times in ten, but another choice of orbitals often changes a share by 10 to 60% of itself, and typically moves a centre by 0.1 eV, or by 0.3 for an early metal's d and 0.7 for a metal's p."}, "notes": ["Our DFT code projects the states on free atoms' orbitals, made orthogonal by Löwdin's method, and our own script averages over energy, so counts and shares are approximate.", "A shell's centre is the mean energy of the middle 80% of its filled states, over all its element's atoms, and its marks are the means around their 10% and 90% points. Its count includes its share of the bonds, so a formally empty shell has one too.", "Energies are from the Fermi level, and states are counted down to −12 eV, or −17 for La 5d. A shell may have gaps between its marks, so its centre is a mean and needn't be a level. Weight in a distant band can pull a mark far out, and the centre too.", "Densities of states are of both spins, and are converged to about 5%, except beside narrow peaks and in dips. Those at the Fermi level are averaged over about 0.1 eV, so beside a steep edge they take in its tail.", "The rest of the states lies in shells that aren't named, such as most elements' outer s, or in no orbital, as between the atoms. Most metals' empty p shells aren't projected on, so their neighbours' counts and shares take in part of that weight.", "The d shell of La is wide enough to take in part of the neighbours' states, so its weight in the filled states and at the Fermi level can be too high.", "The f shell of La is empty in the free atom, so its count is mixed in from other states, and its weight in the filled states and at the Fermi level depends much on the projection.", "These states are calculated without spin–orbit coupling, which would split Ir 5d."], "structure": {"cell": {"a": 10.156, "c": 6.619}, "sites": [["La", "2b", "1/3", "2/3", 0], ["La", "6c", 0.1257, 0.8743, 0.246], ["La", "6c", 0.463, 0.537, 0.5488], ["Ir", "6c", 0.187, 0.813, 0.7822]], "relaxed_in": "r²SCAN", "starting_structure": "a calculated one from the Materials Project"}, "values": {"filled_shells": {"La 5d": {"electrons_per_atom": 2.2, "centre_eV": -1.76, "lower_mark_eV": -3.5, "upper_mark_eV": -0.2}, "La 4f": {"electrons_per_atom": 0.2, "centre_eV": -1.83, "lower_mark_eV": -3.1, "upper_mark_eV": -0.2}, "Ir 5d": {"electrons_per_atom": 8.0, "centre_eV": -2.61, "lower_mark_eV": -3.2, "upper_mark_eV": -2.0}}, "states_at_the_fermi_level_per_eV_per_atom": 1.05, "mean_states_per_eV_per_atom_in_ranges_from_the_fermi_level": {"−1.5 to 0 eV": 0.78, "−0.3 to 0 eV": 1.15, "0 to 0.3 eV": 0.97, "0 to 1.5 eV": 1.12}, "shares_at_the_fermi_level_percent": {"La 5d": 74, "La 4f": 6, "Ir 5d": 6, "the rest": 13}, "states_at_the_fermi_level_per_eV_per_atom_of_its_element": {"La 5d": 1.11, "La 4f": 0.097, "Ir 5d": 0.22}}, "ground_state": {"method": "r²SCAN", "program": "our DFT code", "energy_above_hull_meV_per_atom": 0, "magnetic_order": "none"}, "notes_on_the_results": {"notes": ["Within 1.5 eV of the Fermi level the density of states, per eV and atom and averaged over about 0.1 eV, is highest (1.55) at the upper end of that range. Within 1.5 eV of the Fermi level it is lowest (0.43) at −1.10 eV."]}, "run_times": {"this_property": ["Our DFT code, r²SCAN single point with density of states (20 atoms, 96 k-points, 640-point k-mesh for the density of states): 78 s on 16 vCPUs (AMD EPYC)."]}}